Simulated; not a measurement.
{"formula": "BaV6O11", "space_group": "P6_3/mmc", "property": "the elastic constants, and the bulk, shear and Young's moduli", "method": {"name": "small strains, starting from the crystal as relaxed in BEEF-vdW", "program": "VASP 6.6.1", "run_in": "BEEF-vdW", "as_run": ["VASP strained the relaxed crystal, in BEEF-vdW."], "in_general": "The cell is strained slightly along each independent direction, its atoms are relaxed, and the elastic constants are read from the stresses, in the ground state's own method and magnetic order. The moduli are Hill's means for a dense polycrystal at 0 K. They say how a perfect crystal gives at first, and nothing of when it yields or breaks. Our DFT code, VASP or ABINIT gives the forces and stresses, and our own scripts fit the constants to them. Outside our DFT code they also relax the atoms, and they correct VASP's stress for its cutoff.", "caveats": ["The ground state's runs didn't search the filling of the open d or f shell, so a state of lower energy, perhaps with a gap, may have been missed."]}, "notes": ["VASP strained the relaxed crystal, in BEEF-vdW."], "structure": {"cell": {"a": 5.86, "c": 13.382}, "sites": [["Ba", "2c", "1/3", "2/3", 0.25], ["V", "2d", "1/3", "2/3", 0.75], ["V", "4e", 0, 0, 0.1462], ["V", "6g", 0.5, 0, 0], ["O", "4f", "1/3", "2/3", 0.5861], ["O", "6h", 0.8487, 0.6974, 0.25], ["O", "12k", 0.1702, 0.3404, 0.0792]], "relaxed_in": "BEEF-vdW", "starting_structure": "a calculated one from the Materials Project"}, "values": {"bulk_modulus_in_GPa": null, "shear_modulus_in_GPa": null, "Young's_modulus_in_GPa": null}, "notes_on_the_results": {"notes": ["Stiffness: no result. A strained cell's calculation didn't finish."]}, "run_times": {"this_calculation": ["The learned potential PET-OMat, finite-difference Hessian to precondition DFT's relaxation, 3 runs (36 atoms): 14 to 19 s each on 4 vCPUs (AMD EPYC), summing to 48 s.", "VASP, BEEF-vdW relaxation in a fixed cell for the elastic constants, 2 runs (36 atoms, 400 k-points, spin-polarised, 5 steps): 1.7 to 2.3 h each on 32 vCPUs (AMD EPYC).", "VASP, BEEF-vdW relaxation in a fixed cell for the elastic constants, unfinished (36 atoms, 400 k-points, spin-polarised): 13 h on 32 vCPUs (Intel Xeon).", "Together these used 527 vCPU-hours."]}}